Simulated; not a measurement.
{"film": "amorphous In–Ga–Zn oxide (In:Ga:Zn = 2:2:1)", "defect": "one added H", "method": "Plane-wave PAW DFT in VASP 6.6.1, with the potentials In_d, Ga_d_GW, Zn, O and H, at 450 eV, in a periodic amorphous cell of about 72 metal atoms, made self-consistent at the one k-point (¼, ¼, ¼). Each run begins with a rough one in PBEsol, which in a charged cell gives a BRMIX warning, as it starts from neutral atoms. Every run is a single point at a structure that r²SCAN relaxed in our DFT code, in a cell that a learned potential had quenched. A defect's structure is a minimum from a search about one site. It needn't be the lowest there, nor its charge the stable one. The cell has one defect for about 100 O, and a uniform background cancels any charge. Its O are matched to the perfect film's by the least movement, which also names any vacant site, and a distance from the defect is from the nearest of that site and its H. r²SCAN and LAK are meta-GGAs, and HSE06 is a screened hybrid. A shift is a core electron's binding energy, as XPS sees it, less its element's mean in the perfect cell. An initial-state shift has no hole, and is that of the depth of r²SCAN's 1s level, for the metals too. A shift with the hole comes from the cost in total energy of taking an electron from one atom's O 1s, In 3d, Ga 2p or Zn 2p shell and out of the cell, while the valence electrons relax, without spin, and the atoms and the other core electrons are held. That cost less the 1s level's depth is set against its mean over eight O, or two atoms of that metal, drawn at random from the perfect cell, and the difference is added to the initial-state shift. A defect's cell is aligned with the perfect one on the levels of the half of the atoms that lie furthest from the defect. The atoms described are any hydroxyl's O, the nearest metal to any H on metal and, where electrons are trapped, the nearby metal or pair of metals whose spheres gain most s electrons in r²SCAN. Beside an H, those must also match the metals that hold the electrons in our DFT code. If that leaves no O or no metal, the most changed one is added, which is that within 4 Å whose 1s level the defect moves most, up or down. In, Ga and Zn count as bonded to O within 2.65, 2.35 and 2.5 Å, and to H within 2.45, 2.2 and 2.25, and H to O within 1.3. Sites with no such form, which can be most of them, give no value. Two sites that lead to one form count once, and a quantity is over those that have it in all its methods.", "film's_making": "The film is modelled by 8 cubic, periodic and stoichiometric cells of 168 atoms, with no surface and no hydrogen of their own. A learned potential cooled each from a melt, at 10 K/ps from 1,900 to 700 K, at no pressure. r²SCAN relaxed the cells to zero pressure, though a cube keeps a shear stress of about 1 GPa, and aged them: it put a vacancy (neutral, and +2) or a proton at each O, or a hydride beside each metal atom, relaxed, undid that and relaxed again, and kept any form that was over 0.04 eV lower with no O–O or metal–metal bond. A wider search can still find lower ones. A sputtered or ALD film isn't made so, and its structure may differ.", "known_errors": "An initial-state shift can have the wrong sign beside a defect: in our first 450 or so defects, r²SCAN's hole added 0.4 to 1.0 eV at a hydroxyl, and took 0.3 to 1.0 eV from a metal with trapped electrons, 0.2 ± 0.1 from a hydride's metal and 0.1 ± 0.2 from an O beside a vacancy. Beside a charged defect that was alone, with no free carriers, the shifts would be roughly 0.2 eV higher for each positive charge and lower for each negative one, which can be 100% of them, and that isn't added. The few drawn atoms leave the zero of the shifts with a hole unsure by about 0.04 eV, or 8% of a shift of 0.5 eV. In five defects' cells, a cutoff of 600 eV or four k-points moved r²SCAN's shifts by at most 0.01 eV, or 2% of their mean size. Between gases, such shifts were within about 5% of those of PySCF with all electrons, though each metal had only two or three gases. No larger cell was tried, and no second code has repeated a film.", "lab_check": "Against hydroxyls' measured O 1s shifts in eight crystalline hydroxides and oxyhydroxides, r²SCAN's were 14% (0.16 eV) off on average, mostly too small, which passes our bar of 25%. LAK's and HSE06's were 12% off. In amorphous InGaZnO₄, ZnGa₂O₄ and ZnAl₂O₄, seven separations of O 1s from a metal's line, less the same in that metal's own oxide, were 92% (0.23 eV) off in r²SCAN, which misses that bar, though the sources themselves scatter by 0.1 to 0.3 eV. The shifts of metal–metal bonds in GaSe and InSe had the right sign and were 33% too small, but are too few for a test. No shift at a vacancy or a hydride was checked.", "summary_of": "XPS shifts", "density_g/cm³": 5.88, "cells": 8, "the Ga 2p shift of a metal with a share of the trapped electrons at charge −1 (with two electrons trapped on metals), with the hole, in eV": {"values": 10, "how_many_of_those_are_of_a_form_that": {"is of a sort that in HSE06 is almost never as stable as charge +1, except in Ga-rich films with no In": 10, "leaves a lasting rearrangement of the film": 3, "is shallow in r²SCAN, and may ionise in a larger cell": 3, "lies over another that a wider search found at its site": 2, "relaxes to another structure in HSE06": 2}, "mean": {"r²SCAN": -0.57, "LAK": -0.61, "HSE06": -0.61}, "standard_deviation": {"r²SCAN": 0.11, "LAK": 0.13, "HSE06": 0.12}, "least": {"r²SCAN": -0.79, "LAK": -0.86, "HSE06": -0.83}, "most": {"r²SCAN": -0.41, "LAK": -0.45, "HSE06": -0.42}}, "the Ga 2p shift of the most changed metal within 4 Å at charge +1, with the hole, in eV": {"values": 11, "how_many_of_those_are_of_a_form_that": {"leaves a lasting rearrangement of the film": 3}, "mean": {"r²SCAN": 0.38, "LAK": 0.4, "HSE06": 0.41}, "standard_deviation": {"r²SCAN": 0.3, "LAK": 0.31, "HSE06": 0.32}, "least": {"r²SCAN": -0.11, "LAK": -0.1, "HSE06": -0.11}, "most": {"r²SCAN": 0.94, "LAK": 0.97, "HSE06": 0.99}, "mean_by_the_atom's_neighbours,_or_for_a_hydroxyl's_H_by_its_O's": {"4 O (8 values)": {"LAK": 0.38, "HSE06": 0.4}, "5 O (3 values)": {"r²SCAN": 0.41, "LAK": 0.46, "HSE06": 0.43}}}, "the Ga 2p shift of the nearest metal to an H on metal at charge −1, with the hole, in eV": {"values": 10, "how_many_of_those_are_of_a_form_that": {"is of a sort that usually isn't the lowest at this charge": 10, "leaves a lasting rearrangement of the film": 4}, "mean": {"r²SCAN": -0.15, "LAK": -0.13}, "standard_deviation": {"r²SCAN": 0.26, "LAK": 0.26, "HSE06": 0.27}, "least": {"r²SCAN": -0.44, "LAK": -0.43, "HSE06": -0.46}, "most": {"r²SCAN": 0.32, "LAK": 0.31, "HSE06": 0.33}, "mean_by_the_atom's_neighbours,_or_for_a_hydroxyl's_H_by_its_O's": {"3 O and 1 H (3 values)": {"r²SCAN": -0.04, "LAK": -0.05, "HSE06": -0.07}, "4 O and 1 H (6 values)": {"r²SCAN": -0.15, "LAK": -0.13, "HSE06": -0.17}}}, "the In 3d shift of a metal with a share of the trapped electrons at charge −1 (with two electrons trapped on metals), with the hole, in eV": {"values": 40, "how_many_of_those_are_of_a_form_that": {"is shallow in r²SCAN, and may ionise in a larger cell": 13, "is of a sort that in HSE06 is almost never as stable as charge +1, except in Ga-rich films with no In": 40, "leaves a lasting rearrangement of the film": 15, "lies over another that a wider search found at its site": 9, "relaxes to another structure in HSE06": 5}, "mean": {"r²SCAN": -0.39, "LAK": -0.41, "HSE06": -0.44}, "standard_deviation": {"r²SCAN": 0.23, "LAK": 0.24, "HSE06": 0.26}, "least": {"r²SCAN": -0.88, "LAK": -0.94, "HSE06": -1.06}, "most": {"r²SCAN": 0.04, "LAK": 0.05, "HSE06": 0.03}, "mean_by_the_atom's_neighbours,_or_for_a_hydroxyl's_H_by_its_O's": {"3 O (10 values)": {"r²SCAN": -0.27, "LAK": -0.28, "HSE06": -0.31}, "4 O (19 values)": {"r²SCAN": -0.4, "LAK": -0.42, "HSE06": -0.45}, "5 O (11 values)": {"r²SCAN": -0.47, "LAK": -0.5, "HSE06": -0.55}}}, "the In 3d shift of the most changed metal within 4 Å at charge +1, with the hole, in eV": {"values": 11, "how_many_of_those_are_of_a_form_that": {"leaves a lasting rearrangement of the film": 5, "lies over another that a wider search found at its site": 3}, "mean": {"r²SCAN": 0.25, "LAK": 0.24, "HSE06": 0.26}, "standard_deviation": {"r²SCAN": 0.3, "LAK": 0.31, "HSE06": 0.33}, "least": {"r²SCAN": -0.19, "LAK": -0.21, "HSE06": -0.21}, "mean_by_the_atom's_neighbours,_or_for_a_hydroxyl's_H_by_its_O's": {"5 O (7 values)": {"HSE06": 0.4}, "6 O (4 values)": {"r²SCAN": 0.03, "LAK": 0.02, "HSE06": 0.02}}}, "the In 3d shift of the nearest metal to an H on metal at charge −1, with the hole, in eV": {"values": 15, "how_many_of_those_are_of_a_form_that": {"is of a sort that usually isn't the lowest at this charge": 15, "leaves a lasting rearrangement of the film": 5, "relaxes to another structure in HSE06": 1}, "mean": {"r²SCAN": -0.17, "LAK": -0.19, "HSE06": -0.18}, "standard_deviation": {"r²SCAN": 0.25, "LAK": 0.26, "HSE06": 0.27}, "least": {"r²SCAN": -0.62, "LAK": -0.66, "HSE06": -0.68}, "most": {"r²SCAN": 0.42, "LAK": 0.45, "HSE06": 0.44}, "mean_by_the_atom's_neighbours,_or_for_a_hydroxyl's_H_by_its_O's": {"4 O and 1 H (5 values)": {"r²SCAN": -0.25, "LAK": -0.28, "HSE06": -0.27}, "5 O and 1 H (8 values)": {"r²SCAN": -0.15, "HSE06": -0.17}}}, "the O 1s shift of a hydroxyl's O at charge +1, with the hole, in eV": {"values": 33, "how_many_of_those_are_of_a_form_that": {"leaves a lasting rearrangement of the film": 10, "lies over another that a wider search found at its site": 3}, "mean": {"r²SCAN": 1.37, "LAK": 1.5, "HSE06": 1.38}, "standard_deviation": {"r²SCAN": 0.4, "LAK": 0.41, "HSE06": 0.41}, "least": {"r²SCAN": 0.33, "LAK": 0.42, "HSE06": 0.31}, "most": {"r²SCAN": 2.24, "LAK": 2.38, "HSE06": 2.29}, "mean_by_the_atom's_neighbours,_or_for_a_hydroxyl's_H_by_its_O's": {"Ga2 (3 values)": {"r²SCAN": 1.57, "LAK": 1.69, "HSE06": 1.59}, "GaZn (3 values)": {"r²SCAN": 1.38, "LAK": 1.5, "HSE06": 1.39}, "In2Ga (3 values)": {"r²SCAN": 1.88, "LAK": 2.02, "HSE06": 1.91}, "In2Zn (4 values)": {"r²SCAN": 1.11, "LAK": 1.23, "HSE06": 1.1}, "In3 (4 values)": {"r²SCAN": 1.07, "LAK": 1.2, "HSE06": 1.09}, "InGa (5 values)": {"r²SCAN": 1.18, "LAK": 1.3, "HSE06": 1.19}, "InGaZn (4 values)": {"r²SCAN": 1.85, "LAK": 1.97, "HSE06": 1.87}, "InZn (3 values)": {"r²SCAN": 1.09, "LAK": 1.23, "HSE06": 1.09}}}, "the O 1s shift of a hydroxyl's O at charge −1 (with two electrons trapped on metals), with the hole, in eV": {"values": 33, "how_many_of_those_are_of_a_form_that": {"is shallow in r²SCAN, and may ionise in a larger cell": 10, "is of a sort that in HSE06 is almost never as stable as charge +1, except in Ga-rich films with no In": 33, "leaves a lasting rearrangement of the film": 14, "lies over another that a wider search found at its site": 7, "relaxes to another structure in HSE06": 4}, "mean": {"r²SCAN": 0.98, "LAK": 1.09, "HSE06": 0.97}, "standard_deviation": {"r²SCAN": 0.49, "LAK": 0.5, "HSE06": 0.51}, "least": {"r²SCAN": 0.08, "LAK": 0.13, "HSE06": 0.01}, "most": {"r²SCAN": 2.15, "LAK": 2.29, "HSE06": 2.2}, "mean_by_the_atom's_neighbours,_or_for_a_hydroxyl's_H_by_its_O's": {"In2 (5 values)": {"r²SCAN": 0.53, "LAK": 0.64, "HSE06": 0.5}, "In2Ga (4 values)": {"r²SCAN": 1.3, "LAK": 1.42, "HSE06": 1.3}, "In2Zn (5 values)": {"r²SCAN": 1.01, "LAK": 1.09, "HSE06": 0.99}, "In3 (6 values)": {"r²SCAN": 0.83, "LAK": 0.94, "HSE06": 0.82}, "InGa (4 values)": {"r²SCAN": 1.3, "LAK": 1.42, "HSE06": 1.31}, "InGaZn (4 values)": {"r²SCAN": 1.25, "LAK": 1.35, "HSE06": 1.23}}}, "the O 1s shift of the most changed O within 4 Å at charge −1, with the hole, in eV": {"values": 32, "how_many_of_those_are_of_a_form_that": {"is of a sort that usually isn't the lowest at this charge": 32, "leaves a lasting rearrangement of the film": 12, "relaxes to another structure in HSE06": 1}, "mean": {"LAK": -0.39, "HSE06": -0.39}, "standard_deviation": {"r²SCAN": 0.44, "LAK": 0.45, "HSE06": 0.46}, "least": {"r²SCAN": -1.0, "LAK": -1.0, "HSE06": -1.01}, "most": {"r²SCAN": 0.81, "LAK": 0.8, "HSE06": 0.83}, "mean_by_the_atom's_neighbours,_or_for_a_hydroxyl's_H_by_its_O's": {"In2Ga (3 values)": {"r²SCAN": -0.57, "LAK": -0.57, "HSE06": -0.59}, "In3 (3 values)": {"r²SCAN": -0.61, "LAK": -0.63, "HSE06": -0.6}, "In3Ga (3 values)": {"r²SCAN": -0.22, "LAK": -0.24, "HSE06": -0.22}, "In4 (3 values)": {"r²SCAN": -0.7, "HSE06": -0.71}, "InGa2 (3 values)": {"r²SCAN": -0.2, "LAK": -0.22, "HSE06": -0.21}, "InGaZn (4 values)": {"r²SCAN": -0.43, "LAK": -0.45, "HSE06": -0.44}}}, "the Zn 2p shift of a metal with a share of the trapped electrons at charge −1 (with two electrons trapped on metals), with the hole, in eV": {"values": 6, "how_many_of_those_are_of_a_form_that": {"leaves a lasting rearrangement of the film": 3, "is of a sort that in HSE06 is almost never as stable as charge +1, except in Ga-rich films with no In": 6, "is shallow in r²SCAN, and may ionise in a larger cell": 3, "lies over another that a wider search found at its site": 1, "relaxes to another structure in HSE06": 1}, "mean": {"r²SCAN": -0.2, "LAK": -0.27, "HSE06": -0.27}, "standard_deviation": {"r²SCAN": 0.07, "LAK": 0.07, "HSE06": 0.07}, "least": {"r²SCAN": -0.28, "LAK": -0.34, "HSE06": -0.32}, "most": {"r²SCAN": -0.09}}, "the Zn 2p shift of the most changed metal within 4 Å at charge +1, with the hole, in eV": {"values": 11, "how_many_of_those_are_of_a_form_that": {"leaves a lasting rearrangement of the film": 2}, "mean": {"HSE06": 0.18}, "standard_deviation": {"r²SCAN": 0.3, "LAK": 0.33, "HSE06": 0.31}, "least": {"r²SCAN": -0.27, "LAK": -0.33, "HSE06": -0.29}, "most": {"r²SCAN": 0.68, "LAK": 0.74}}, "the Zn 2p shift of the nearest metal to an H on metal at charge −1, with the hole, in eV": {"values": 7, "how_many_of_those_are_of_a_form_that": {"leaves a lasting rearrangement of the film": 3, "is of a sort that usually isn't the lowest at this charge": 7}, "mean": {"r²SCAN": 0.01, "LAK": -0.02, "HSE06": -0.02}, "standard_deviation": {"LAK": 0.38, "HSE06": 0.4}, "least": {"r²SCAN": -0.35, "HSE06": -0.43}, "most": {"LAK": 0.68, "HSE06": 0.73}}, "the change from the perfect film in the mean initial-state shift of the O other than a hydroxyl's within 4 Å of the defect at charge +1, in eV": {"values": 33, "how_many_of_those_are_of_a_form_that": {"leaves a lasting rearrangement of the film": 10, "lies over another that a wider search found at its site": 3}, "mean": {"r²SCAN": 0.09}, "standard_deviation": {"r²SCAN": 0.07}, "least": {"r²SCAN": -0.1}, "most": {"r²SCAN": 0.24}}, "the change from the perfect film in the mean initial-state shift of the O other than a hydroxyl's within 4 Å of the defect at charge −1 (with two electrons trapped on metals), in eV": {"values": 33, "how_many_of_those_are_of_a_form_that": {"is shallow in r²SCAN, and may ionise in a larger cell": 10, "is of a sort that in HSE06 is almost never as stable as charge +1, except in Ga-rich films with no In": 33, "leaves a lasting rearrangement of the film": 14, "lies over another that a wider search found at its site": 7, "relaxes to another structure in HSE06": 4}, "mean": {"r²SCAN": -0.06}, "standard_deviation": {"r²SCAN": 0.1}, "least": {"r²SCAN": -0.3}, "most": {"r²SCAN": 0.17}}, "the change from the perfect film in the mean initial-state shift of the O within 4 Å of the defect at charge −1, in eV": {"values": 32, "how_many_of_those_are_of_a_form_that": {"is of a sort that usually isn't the lowest at this charge": 32, "leaves a lasting rearrangement of the film": 12, "relaxes to another structure in HSE06": 1}, "mean": {"r²SCAN": -0.11}, "standard_deviation": {"r²SCAN": 0.09}, "least": {"r²SCAN": -0.27}}, "the change from the perfect film in the number of the cell's O other than a hydroxyl's with an initial-state shift of over +0.8 eV at charge +1": {"values": 33, "how_many_of_those_are_of_a_form_that": {"leaves a lasting rearrangement of the film": 10, "lies over another that a wider search found at its site": 3}, "mean": {"r²SCAN": 0.64}, "standard_deviation": {"r²SCAN": 0.93}, "least": {"r²SCAN": -1.0}, "most": {"r²SCAN": 2.0}}, "the change from the perfect film in the number of the cell's O other than a hydroxyl's with an initial-state shift of over +0.8 eV at charge −1 (with two electrons trapped on metals)": {"values": 33, "how_many_of_those_are_of_a_form_that": {"is shallow in r²SCAN, and may ionise in a larger cell": 10, "is of a sort that in HSE06 is almost never as stable as charge +1, except in Ga-rich films with no In": 33, "leaves a lasting rearrangement of the film": 14, "lies over another that a wider search found at its site": 7, "relaxes to another structure in HSE06": 4}, "mean": {"r²SCAN": -0.33}, "standard_deviation": {"r²SCAN": 0.96}, "least": {"r²SCAN": -2.0}, "most": {"r²SCAN": 2.0}}, "the change from the perfect film in the number of the cell's O with an initial-state shift of over +0.8 eV at charge −1": {"values": 32, "how_many_of_those_are_of_a_form_that": {"is of a sort that usually isn't the lowest at this charge": 32, "leaves a lasting rearrangement of the film": 12, "relaxes to another structure in HSE06": 1}, "mean": {"r²SCAN": -0.38}, "standard_deviation": {"r²SCAN": 0.83}, "least": {"r²SCAN": -2.0}, "most": {"r²SCAN": 1.0}}}